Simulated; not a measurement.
{"formula": "Rb2ZnF6", "space_group": "Fm-3m", "property": "band gap and magnetic moments under pressure", "method": {"name": "r²SCAN, from cells of slightly less and more volume with the shape and atoms relaxed, at 0 K", "program": "dft", "known_error": "In our tests of r²SCAN on nine mostly stiff crystals without moments, the gap's dE/d ln V was on average 1.0 eV from the measured one and its dE/dP 7 meV per GPa, though a soft crystal's error per GPa can be many times that, and those tests say nothing of a magnet's slopes."}, "notes": ["The remaining notes are on the crystal's structure and ground state.", "r²SCAN can choose the wrong magnetic order, or give one to a crystal that really has none."], "caution": "Some of these results are doubtful; see the notes after them.", "values": {"gap_slope_with_pressure_meV_per_GPa": -19.2, "gap_slope_with_log_volume_eV": 0.4, "least_direct_gap_slope_with_log_volume_eV": 0.19, "log_moment_slope_with_log_volume": 0.07, "hydrostatic_bulk_modulus_GPa": 20.8}, "structure": {"cell": {"a": 8.472}, "sites": [["Rb", "8c", 0.25, 0.25, 0.25], ["Zn", "4a", 0, 0, 0], ["F", "24e", 0.221, 0, 0]], "relaxed_in": "r²SCAN", "starting_structure": "a calculated one from the Alexandria database"}, "ground_state": {"method": "r²SCAN", "program": "dft", "energy_above_hull_meV_per_atom": 10, "band_gap_eV": 0.96, "magnetic_order": "antiferromagnetic"}, "notes_on_the_results": {"notes": ["With 2% less and more volume (steps of 0.02 in ln V), and the shape and atoms relaxed, in the same magnetic order, the pressure changes by +0.44 and −0.39 GPa, which is a bulk modulus of 20.8 GPa.", "The r²SCAN gap changes by −8 meV when squeezed and by +8 meV when stretched, so dE/d ln V is 0.40 eV and dE/dP is −19.2 meV per GPa.", "The least direct gap changes by −4 meV when squeezed and by +4 meV when stretched, so its dE/d ln V is 0.19 eV and its dE/dP is −9.1 meV per GPa.", "The integral of the spin density's size, which is 0.25 μB per atom, changes by −0.14% when squeezed and by +0.13% when stretched, so d ln m/d ln V is 0.07.", "A slope of under 1 eV in the volume is within the method's error, so even its sign is unsure.", "The remaining notes are on the crystal's structure and ground state.", "At its size, the gap in r²SCAN is typically 20 to 40% too narrow, by our tests, and can be under half the real one."]}, "run_times": {"this_property": ["r²SCAN relaxation in a fixed cell, 5 runs (18 atoms, 150 k-points, spin-polarised): from 12 s to 24 s (both of those: 2 steps) on 16 vCPUs (Intel Xeon), summing to 93 s.", "r²SCAN single point with band energies, 3 runs (18 atoms, 150 k-points, bands at 15 k-points, spin-polarised): 9 to 15 s each on 16 vCPUs (Intel Xeon), summing to 35 s.", "Together these used 34 vCPU-minutes."]}}